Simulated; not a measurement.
{"formula": "SnBiAs2", "space_group": "R-3m", "property": "orbital make-up of the electronic states", "method": {"name": "r²SCAN+rVV10, with Löwdin's projections of the states", "program": "our DFT code", "known_error": "In our tests on 61 crystals, our DFT code and VASP agreed within 0.05 eV on a centre and 1 point on a share nine times in ten, but another choice of orbitals often changes a share by 10 to 60% of itself, and typically moves a centre by 0.1 eV, or by 0.3 for an early metal's d and 0.7 for a metal's p."}, "notes": ["Our DFT code projects the states on free atoms' orbitals, made orthogonal by Löwdin's method, and our own script averages over energy, so counts and shares are approximate.", "A shell's centre is the mean energy of the middle 80% of its filled states, over all its element's atoms, and its marks are the means around their 10% and 90% points. Its count includes its share of the bonds, so a formally empty shell has one too.", "Energies are from the Fermi level, and states are counted down to −17 eV. A shell may have gaps between its marks, so its centre is a mean and needn't be a level. Weight in a distant band can pull a mark far out, and the centre too.", "Densities of states are of both spins, and are converged to about 5%, except beside narrow peaks and in dips. Those at the Fermi level are averaged over about 0.1 eV, so beside a steep edge they take in its tail.", "The rest of the states lies in shells that aren't named, such as most elements' outer s, or in no orbital, as between the atoms.", "These states are calculated without spin–orbit coupling, which would split Bi 6p and Sn 5p."], "values": {"filled_shells": {"Sn 5s": {"electrons_per_atom": 1.6, "centre_eV": -6.9, "lower_mark_eV": -11.3, "upper_mark_eV": -1.7}, "Sn 5p": {"electrons_per_atom": 2.1, "centre_eV": null, "lower_mark_eV": null, "upper_mark_eV": -1.1}, "Bi 6s": {"electrons_per_atom": 1.9, "centre_eV": -10.85, "lower_mark_eV": -13.3, "upper_mark_eV": -4.6}, "Bi 6p": {"electrons_per_atom": 2.6, "centre_eV": -3.65, "lower_mark_eV": null, "upper_mark_eV": -1.0}, "As 4s": {"electrons_per_atom": 1.7, "centre_eV": -10.7, "lower_mark_eV": -12.9, "upper_mark_eV": -5.3}, "As 4p": {"electrons_per_atom": 3.6, "centre_eV": -3.03, "lower_mark_eV": -7.3, "upper_mark_eV": -0.8}}, "states_at_the_fermi_level_per_eV_per_atom": 0.43, "mean_states_per_eV_per_atom_in_ranges_from_the_fermi_level": {"−1.5 to 0 eV": 0.46, "−0.3 to 0 eV": 0.38, "0 to 0.3 eV": 0.43, "0 to 1.5 eV": 0.38}, "shares_at_the_fermi_level_percent": {"As 4p": 50, "Bi 6p": 19, "Sn 5s": 13, "Sn 5p": 10, "As 4s": 3, "Bi 6s": 3, "the rest": 3}, "states_at_the_fermi_level_per_eV_per_atom_of_its_element": {"Sn 5s": 0.21, "Sn 5p": 0.17, "Bi 6s": 0.051, "Bi 6p": 0.32, "As 4s": 0.027, "As 4p": 0.42}}, "structure": {"cell": {"a": 4.123, "c": 20.323}, "sites": [["Sn", "3a", 0, 0, 0], ["Bi", "3b", 0, 0, 0.5], ["As", "6c", 0, 0, 0.2545]], "relaxed_in": "r²SCAN+rVV10", "starting_structure": "a calculated one from the Alexandria database"}, "ground_state": {"method": "r²SCAN+rVV10", "program": "our DFT code", "energy_above_hull_meV_per_atom": 41, "magnetic_order": "none"}, "notes_on_the_results": {"notes": ["Part of Sn 5p lies far down, among the s bands, which pull its lower mark down to −11.7 eV, and can pull its centre too, which comes out at −4.37 eV, so neither is given as a value.", "Part of Bi 6p lies far down, among the s bands, which pull its lower mark down to −9.8 eV, so that isn't given as a value.", "Within 1.5 eV of the Fermi level the density of states, per eV and atom and averaged over about 0.1 eV, is highest (0.63) at +1.35 eV. Within 1.5 eV of the Fermi level it is lowest (0.13) at +0.75 eV.", "The remaining notes are on the crystal's structure and ground state.", "Spin–orbit coupling takes the ground state's density of states at the Fermi level from 0.43 to 0.53 per eV per atom."]}, "run_times": {"this_property": ["Our DFT code, r²SCAN+rVV10 single point with density of states (4 atoms, 10×10×10 k-mesh, 19×19×19 k-mesh for the density of states): 16 s on 16 vCPUs (AMD EPYC)."]}}